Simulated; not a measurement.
{"material": "P6₃/mmc Hf₂S(0001) on P-6m2 WN(10-10)", "family": "joints between two conductors", "design": {"substrate": "WN", "film": "Hf2S", "fit": 1}, "method": "One abrupt interface between two stoichiometric slabs in vacuum, at 0 K, with the film strained to the substrate. Indices are on the axes of each space group's standard setting. Each crystal was relaxed beforehand in r²SCAN+rVV10 in VASP. The learned potential PET-MAD ranked its faces and endings, and with D3 chose the arrangement, and but for magnetic metals and some other magnets set the film's thinning and inner displacements and each slab's far face, which DFT holds as they are. r²SCAN+rVV10 in our DFT code (PAW, 480 eV, dipole correction) relaxed up to 6 Å on each side of the interface, and the same atoms of each slab alone, for up to three pairs of endings. The values are those of the pair with the highest work of separation less the cost of its two cuts, which is the potential's less what the bare slabs gain in DFT.", "check_against_measurements": {"summary": "The works were compared with published values for 30 pairs. The 6 pairs of solid elements, whose values rest on estimated surface energies, were 0.27 J/m² off (root mean square), but the 24 of a metal on a carbide, nitride or boride, mostly measured as liquid drops and then raised by 28% (the median by which the solid metals' calculated surface energies exceed their liquids' measured surface tensions), were 1.3 J/m² too high on average, and their differences hardly beat predicting none (1.15 against 1.26 J/m²). The work functions of 41 faces, nearly all of elements, were 0.31 eV off, and 0.11 eV too low on average. Works between other compounds, and the distance, are unchecked. About a fifth of the library was added after this comparison: most of its magnets, ordered alloys and semimetals, every crystal of over 24 atoms, and those with Pr, Nd or a noble gas.", "properties": {"work of separation": {"bar": "missed, with an error in a change of 1.18 J/m², against a bar of 0.45 and 1.44 for predicting no change", "least_change_taken_as_resolved": "1.45 J/m²"}, "contact potential": {"bar": "missed, with an error in a change of 0.41 eV, against a bar of 0.30 and 0.82 for predicting no change", "least_change_taken_as_resolved": "0.45 eV"}}}, "warnings": ["Nothing tests how far the two crystals would react in time, or whether this interface could be grown. Other faces, endings or oxygen contents can give very different values."], "substrate": {"formula": "WN", "space_group": "P-6m2", "lattice_lengths_A": [2.845, 2.845, 2.888], "face": "(10-10)", "cells_in_the_ending": 1, "outer_planes_before_relaxing": "N, W at 0.8 Å, N at 2.5 Å", "on_the_relaxed_bare_face": "each element's outermost atom lies at a depth of 0.0 Å for N and 0.7 Å for W", "bare_work_function_eV": 5.07}, "film": {"formula": "Hf2S", "space_group": "P6_3/mmc", "lattice_lengths_A": [3.366, 3.366, 11.71], "face": "(0001)", "cells_in_the_ending": 1, "outer_planes_before_relaxing": "Hf, Hf at 2.3 Å", "on_the_relaxed_bare_face": "each element's outermost atom lies at a depth of 0.0 Å for Hf and 4.1 Å for S", "note": "The lattice lengths are the unstrained crystal's, and the bare levels the strained film's.", "bare_work_function_eV": 4.48}, "fit": "5 cells of Hf₂S(0001) on 6 of WN(10-10), with [1-100] along [0001], in 49.3 Å² and 90 atoms; the film is strained by +1.4% and −0.9% in the plane and −0.3% along its normal", "values": {"work_of_separation_J_per_m2": 4.73, "shortest_distance_across_A": 2.06, "contact_potential_eV": -0.6}, "standard_errors": {}, "definitions": {"work_of_separation_J_per_m2": "The energy to part the interface into two relaxed slabs, with the film still strained.", "shortest_distance_across_A": "The shortest distance between an atom of the substrate and one of the film.", "contact_potential_eV": "The film's work function less the substrate's, on the bare faces that join."}, "search": ["the learned potential PET-MAD, with D3's dispersion, relaxed 32 placings of 2 pairs of endings, and has a work of separation of 4.24 J/m² for this one", "WN ends, before relaxing and in one cell of its face, in N, W at 0.8 Å, N at 2.5 Å", "Hf₂S ends, before relaxing and in one cell of its face, in Hf, Hf at 2.3 Å"], "other_endings": [], "bonding": "shortest distance across 2.06 Å (Hf–N, the film's atom first); contacts within 1.17 times their covalent radii and 0.7 Å of both atoms' shortest: Hf–N 16.2 per nm² at 2.06–2.56 Å", "structure": {"cell_A": [[0.0, 5.776, 0.0], [-8.535, -2.888, 0.0], [0.0, 0.0, 35.84]], "symbols": "W N W N W N W N W N W N W N W N W N W N W N W N W N W N W N W N W N W N W N W N W N W N W N W N W N W N W N W N W N W N S Hf Hf S Hf Hf S Hf Hf S Hf Hf S Hf Hf S Hf Hf S Hf Hf S Hf Hf S Hf Hf S Hf Hf", "substrate_atoms": 60, "positions_from_the_learned_potential_A": [[-5.69, -0.0, 6.79], [-4.27, 1.44, 7.5], [-4.27, -0.0, 9.16], [-2.85, 1.45, 10.0], [-5.69, 0.0, 11.64], [-4.27, 1.44, 12.46], [-4.27, 0.0, 14.1], [-2.84, 1.43, 14.88], [-5.7, 0.0, 16.53], [-4.28, 1.45, 17.2], [-5.69, 2.89, 6.79], [-4.27, 4.33, 7.5], [-4.27, 2.89, 9.16], [-2.85, 4.33, 10.0], [-5.69, 2.89, 11.64], [-4.27, -1.44, 12.46], [-4.27, 2.88, 14.1], [-2.85, 4.33, 14.92], [-5.69, 2.91, 16.54], [-4.28, -1.42, 17.43], [-2.84, -0.0, 6.79], [-1.42, 1.44, 7.5], [-1.42, -0.0, 9.16], [-0.0, 1.45, 10.0], [-2.84, -0.0, 11.64], [-1.42, 1.44, 12.46], [-1.43, -0.0, 14.1], [-8.52, -1.44, 14.87], [-2.85, -0.01, 16.56], [-1.4, 1.45, 17.2], [-2.84, 2.89, 6.79], [-1.42, 4.33, 7.5], [-1.42, 2.89, 9.16], [-0.0, 4.33, 10.0], [-2.84, 2.89, 11.64], [-1.42, 4.33, 12.46], [-1.43, 2.88, 14.1], [-0.02, 4.33, 14.89], [-2.85, 2.92, 16.58], [-1.41, 4.35, 17.43], [-8.53, 2.89, 6.79], [-7.11, -1.45, 7.5], [-7.11, 2.89, 9.16], [-5.69, -1.44, 10.0], [-8.53, 2.89, 11.64], [-7.11, -1.44, 12.46], [-7.11, 2.89, 14.09], [-5.68, -1.44, 14.89], [-8.53, -2.88, 16.52], [-7.08, -1.42, 17.3], [-8.53, -0.0, 6.79], [-7.11, 1.44, 7.5], [-7.11, -0.0, 9.16], [-5.69, 1.45, 10.0], [-8.53, -0.0, 11.64], [-7.11, 1.44, 12.46], [-7.11, 0.0, 14.09], [-5.7, 1.45, 14.87], [-8.53, 0.02, 16.53], [-7.14, 1.46, 17.28], [-6.23, 2.29, 29.05], [-6.23, -1.54, 27.52], [-7.94, -2.48, 25.11], [-6.23, 2.35, 23.34], [-7.89, -2.49, 21.58], [-6.05, -1.51, 19.21], [-1.11, 5.18, 29.05], [-1.11, 1.35, 27.52], [-2.82, 0.41, 25.11], [-1.1, 5.25, 23.34], [-2.81, 0.39, 21.59], [-1.03, 1.39, 19.23], [-7.94, -0.59, 29.05], [-7.94, 1.35, 27.52], [-1.11, 3.3, 25.11], [-7.94, -0.54, 23.34], [-1.13, 3.3, 21.62], [-8.11, 1.38, 19.21], [-4.52, -0.59, 29.05], [-4.52, 1.35, 27.52], [-6.23, 0.41, 25.11], [-4.53, -0.52, 23.34], [-6.27, 0.4, 21.58], [-4.55, 1.41, 19.24], [-2.82, 2.29, 29.05], [-2.81, 4.24, 27.52], [-4.52, 3.3, 25.11], [-2.82, 2.34, 23.35], [-4.51, 3.31, 21.63], [-2.82, 4.26, 19.24]], "relaxed_positions_A": [[-5.69, -0.0, 6.79], [-4.27, 1.44, 7.5], [-4.27, -0.0, 9.16], [-2.85, 1.45, 10.0], [-5.69, 0.0, 11.64], [-4.27, 1.44, 12.46], [-4.27, -0.01, 14.12], [-2.84, 1.43, 14.87], [-5.68, -0.02, 16.53], [-4.27, 1.43, 17.22], [-5.69, 2.89, 6.79], [-4.27, 4.33, 7.5], [-4.27, 2.89, 9.16], [-2.85, 4.33, 10.0], [-5.69, 2.89, 11.64], [-4.27, -1.44, 12.46], [-4.27, 2.87, 14.12], [-2.85, 4.31, 14.91], [-5.69, 2.89, 16.54], [-4.28, -1.43, 17.48], [-2.84, -0.0, 6.79], [-1.42, 1.44, 7.5], [-1.42, -0.0, 9.16], [-0.0, 1.45, 10.0], [-2.84, 0.0, 11.64], [-1.42, 1.44, 12.46], [-1.42, -0.0, 14.12], [-8.52, -1.45, 14.87], [-2.84, -0.03, 16.55], [-1.41, 1.43, 17.22], [-2.84, 2.89, 6.79], [-1.42, 4.33, 7.5], [-1.42, 2.89, 9.16], [-0.0, 4.33, 10.0], [-2.84, 2.89, 11.64], [-1.42, 4.33, 12.46], [-1.43, 2.88, 14.12], [-0.01, 4.32, 14.89], [-2.85, 2.9, 16.56], [-1.41, 4.34, 17.47], [-8.53, 2.89, 6.79], [-7.11, -1.45, 7.5], [-7.11, 2.89, 9.16], [-5.69, -1.44, 10.0], [-8.53, 2.89, 11.64], [-7.11, -1.44, 12.46], [-7.12, 2.87, 14.11], [-5.68, -1.46, 14.89], [-8.54, -2.9, 16.53], [-7.09, -1.44, 17.3], [-8.53, -0.0, 6.79], [-7.11, 1.44, 7.5], [-7.11, -0.0, 9.16], [-5.69, 1.45, 10.0], [-8.53, 0.0, 11.64], [-7.11, 1.44, 12.46], [-7.11, -0.02, 14.1], [-5.7, 1.43, 14.87], [-8.53, 0.0, 16.54], [-7.14, 1.44, 17.29], [-6.23, 2.35, 29.05], [-6.23, -1.48, 27.52], [-7.94, -2.42, 25.11], [-6.23, 2.4, 23.36], [-7.9, -2.43, 21.61], [-6.1, -1.47, 19.21], [-1.11, 5.24, 29.05], [-1.11, 1.41, 27.52], [-2.82, 0.46, 25.11], [-1.1, 5.31, 23.37], [-2.82, 0.45, 21.63], [-1.06, 1.46, 19.26], [-7.94, -0.54, 29.05], [-7.94, 1.41, 27.52], [-1.11, 3.35, 25.11], [-7.94, -0.49, 23.36], [-1.13, 3.37, 21.64], [-8.07, 1.42, 19.21], [-4.53, -0.54, 29.05], [-4.52, 1.41, 27.52], [-6.23, 0.46, 25.11], [-4.53, -0.47, 23.37], [-6.27, 0.46, 21.61], [-4.56, 1.47, 19.26], [-2.82, 2.35, 29.05], [-2.82, 4.29, 27.52], [-4.52, 3.35, 25.11], [-2.82, 2.4, 23.37], [-4.52, 3.37, 21.65], [-2.83, 4.3, 19.22]], "largest_force_eV_per_A": 0.071}, "run_times": ["structure search with the learned potential PET-MAD and D3 (90 atoms): 117 s on 16 vCPUs (AMD EPYC).", "r²SCAN+rVV10 relaxation of a slab in our DFT code, 3 runs (30 to 90 atoms): 31 to 199 s each on 16 vCPUs (AMD EPYC).", "r²SCAN+rVV10 single point of a slab in our DFT code, 3 runs (30 to 90 atoms): 45 to 208 s each on 16 vCPUs (AMD EPYC, Intel Xeon)."]}